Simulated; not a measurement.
{"formula": "ScPdSb", "space_group": "P6_3mc", "property": "band gap", "method": {"name": "HSE06, without phonons or spin–orbit coupling, but for the values that name the coupling", "program": "dft", "known_error": "In our tests HSE06 closed several narrow gaps, of up to 0.3 eV, and an optical one of 0.75 eV. A zero can also be false where the real crystal has a lower symmetry."}, "structure": {"cell": {"a": 4.446, "c": 7.155}, "sites": [["Sc", "2a", 0, 0, 0], ["Pd", "2b", "1/3", "2/3", 0.1515], ["Sb", "2b", "1/3", "2/3", 0.7708]], "relaxed_in": "r²SCAN", "starting_structure": "a calculated one from the Alexandria database"}, "values": {"band_gap_eV": 0.0, "band_gap_with_spin_orbit_eV": 0.0}, "measured": ["Measured on ScPdSb (F-43m): band gap 0.23 eV."], "ground_state": {"method": "r²SCAN", "program": "dft", "energy_above_hull_meV_per_atom": 94, "band_gap_eV": 0.0, "band_gap_with_spin_orbit_eV": 0.0, "magnetic_order": "none"}, "notes_on_the_results": {"notes": ["The valence and conduction bands overlap, by at least 0.37 eV.", "When HSE06 is made self-consistent with spin–orbit coupling, any gap is still under 0.05 eV.", "The remaining notes are on the crystal's structure and ground state.", "The crystal lies 94 meV per atom above another structure of this formula, one from the Materials Project in space group F-43m."]}, "run_times": {"this_property": ["HSE06 single point with band energies (6 atoms, 144 k-points, bands at 4 k-points): 40 s on 16 vCPUs (Intel Xeon).", "HSE06+SOC single point with band energies (6 atoms, 144 k-points, bands at 2 k-points): 5.1 min on 16 vCPUs (Intel Xeon).", "Together these used 93 vCPU-minutes."]}}